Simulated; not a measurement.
{"material": "amorphous Zr₄₁Si₂₆Al₂₃Hf₁₀ oxide", "family": "amorphous high-κ oxides", "design": {"base": "Zr", "second": "Hf", "second_percent": 10, "third": "Al", "third_percent": 23, "fourth": "Si", "fourth_percent": 26, "nitrogen": 0}, "nominal_atomic_percent": {"Al": 7.97, "Hf": 3.47, "O": 65.34, "Si": 9.01, "Zr": 14.21}, "method": "One cell of this glass, which learned potentials quenched from the melt and DFT then relaxed. One cell's values scatter about the glass's. Springs kept the hot anions from pairing. So fast a quench leaves more disorder than a real glass has, and the composition may really crystallise or unmix. VASP then calculated the cells in r²SCAN+rVV10 at one k-point, without spin. A cell counts as relaxed if no force is over 0.15 eV/Å. A learned potential proposes how the ions follow a strain or a field, and directions in which it slides are pinned. That can leave one cell's modulus a fifth too high. The moduli are Voigt's averages, an upper bound. Neighbours are counted within 1.32 times the cation's usual distance to its three nearest anions, and their means are over the cations. The mean bond length averages each kind of bond's median. The formation energy is from the elements' crystals and molecules, whose runs had their own cutoff and k-meshes, with no correction. The electrons' responses are plain r²SCAN's. The spectrum is of independent electrons on a finer mesh, with the empty bands raised by HSE06's shift. Tauc's line is fitted where α is 30,000 to 200,000 per cm, and no gap is given where it ends well below the cells' lowest transitions. The index is at 633 nm, from ε∞ in a finite field, with that spectrum's dispersion.", "check_against_measurements": {"summary": "Against measurements on dense films and bulk glasses of oxides and oxynitrides, this method's mean error, and its root-mean-square error in a change, were: density 1% low and 5% (45 cases); Young's modulus 18% low and 21% (29 cases); index 1% high and 3% (34 cases); dielectric constant κ 3% low and 37% (76 cases); Tauc gap 13% low and 23% (31 cases, and 1 with no value). Over amorphous materials of all sorts, they were 1% high and 2% for 50 bond lengths, and 1% high and 13% for 53 coordination numbers. No formation energy or thermal conductivity was compared.", "properties": {"density": {"bar": "met", "least_change_taken_as_resolved": "12%"}, "Young's modulus": {"bar": "missed, with an error in a change of 21% (23% among films), against a bar of 11% and 64% for predicting no change", "least_change_taken_as_resolved": "26%"}, "refractive index": {"bar": "missed, with an error in a change of 4.1% among films, against a bar of 3.5% and 19% for predicting no change", "least_change_taken_as_resolved": "7%"}, "dielectric constant κ": {"bar": "missed, with an error in a change of 37% (45% among films), against a bar of 15% and 90% for predicting no change", "least_change_taken_as_resolved": "57%"}, "Tauc gap": {"bar": "missed, with an error in a change of 23%, against a bar of 9% and 39% for predicting no change", "least_change_taken_as_resolved": "26%"}, "mean bond length": {"bar": "missed, with an error in a change of 2.7% among films, against a bar of 2% and 22% for predicting no change", "least_change_taken_as_resolved": "4%"}, "mean coordination number": {"bar": "missed, with an error in a change of 13% (15% among films), against a bar of 10% and 69% for predicting no change", "least_change_taken_as_resolved": "17%"}}}, "known_limit": "In the comparison with measurements, five of nine films with much La or Zr had a calculated κ of 1.6 to 1.8 times the measured one, though two of LaLuO₃ had a third too little. So a rise in κ that comes from adding either may not be real.", "atoms_in_the_cell": {"Al": 8, "Hf": 3, "O": 64, "Si": 9, "Zr": 14}, "density_g_per_cm3": 4.279, "youngs_modulus_gpa": 97.012, "mean_coordination": 5.059, "mean_bond_length_angstrom": 1.951, "formation_energy_ev_per_atom": -3.355, "static_dielectric_constant": 10.92, "refractive_index": 1.843, "tauc_gap_ev": 5.64, "bulk_modulus_gpa": 67.246, "shear_modulus_gpa": 38.51, "electronic_dielectric_constant": 3.315, "hse06_gap_between_levels_at_gamma_ev": 5.343, "failures": [], "structure_from_the_learned_potential": {"cubic_cell_side_angstrom": 10.855, "positions_angstrom": {"Al": [[7.489, 5.37, 4.92], [7.032, 2.894, 0.479], [10.063, 5.954, 4.299], [10.071, 5.459, 1.106], [6.772, 3.574, 2.95], [0.557, 10.282, 5.245], [1.989, 7.65, 4.642], [9.601, 2.894, 4.24]], "Hf": [[7.36, 1.701, 8.587], [3.871, 7.441, 9.663], [6.555, 10.24, 5.989]], "O": [[3.462, 7.56, 1.099], [7.976, 3.742, 4.228], [5.214, 4.052, 3.444], [7.067, 0.169, 4.141], [1.342, 8.783, 5.802], [3.556, 0.929, 9.886], [3.441, 4.874, 1.719], [4.346, 2.043, 1.389], [10.612, 3.752, 0.712], [6.737, 4.379, 1.347], [2.082, 8.592, 9.901], [5.139, 8.181, 8.112], [10.107, 2.214, 2.735], [6.163, 5.421, 6.057], [10.206, 8.862, 1.465], [5.696, 7.957, 2.341], [5.286, 6.288, 10.649], [3.816, 9.809, 3.493], [6.753, 6.173, 3.526], [1.566, 4.633, 6.776], [7.769, 0.077, 9.822], [9.982, 1.766, 5.45], [7.438, 9.084, 7.298], [8.304, 2.787, 10.179], [10.83, 9.894, 9.557], [3.532, 2.532, 7.456], [0.119, 1.06, 0.399], [4.574, 5.33, 7.838], [8.285, 8.371, 9.983], [5.901, 2.143, 10.203], [8.818, 6.317, 5.41], [4.446, 10.559, 5.934], [7.209, 2.026, 2.111], [10.286, 9.952, 3.966], [8.577, 10.636, 1.964], [6.149, 8.339, 5.044], [9.379, 5.571, 10.361], [10.513, 7.525, 8.006], [1.177, 3.53, 9.404], [1.769, 2.718, 1.693], [10.576, 4.243, 4.759], [2.132, 10.582, 8.159], [3.576, 7.038, 4.907], [7.036, 6.016, 8.392], [9.568, 5.816, 2.671], [1.51, 8.168, 3.086], [2.006, 0.367, 4.988], [0.84, 6.143, 0.923], [5.827, 0.264, 8.042], [2.388, 10.081, 1.101], [4.167, 1.517, 4.109], [0.916, 6.245, 4.793], [9.532, 1.865, 8.17], [2.31, 3.921, 4.339], [7.925, 0.8, 6.725], [9.529, 4.785, 7.916], [10.513, 10.543, 6.769], [6.011, 10.62, 1.661], [2.611, 5.769, 9.732], [3.644, 3.505, 10.153], [2.875, 7.434, 7.627], [4.958, 9.153, 10.41], [6.594, 3.382, 7.795], [8.192, 8.44, 3.288]], "Si": [[9.391, 9.416, 2.797], [1.245, 4.661, 5.224], [7.136, 0.417, 2.556], [0.204, 2.313, 1.469], [6.731, 7.8, 3.602], [4.327, 2.147, 10.669], [9.571, 0.993, 6.766], [3.537, 0.118, 4.551], [6.17, 4.91, 7.634]], "Zr": [[5.167, 5.938, 1.652], [6.601, 9.266, 9.117], [1.482, 8.071, 1.217], [3.806, 0.68, 7.713], [4.392, 9.45, 1.589], [8.947, 6.561, 8.664], [3.544, 3.053, 3.027], [2.008, 4.504, 0.35], [4.667, 7.064, 6.461], [10.007, 3.621, 9.336], [1.71, 10.783, 10.246], [1.219, 8.639, 7.882], [2.798, 4.238, 8.256], [9.294, 9.973, 10.713]]}}, "structure_relaxed_by_dft": {"cubic_cell_side_angstrom": 10.865, "positions_angstrom": {"Al": [[7.491, 5.382, 4.928], [7.048, 2.888, 0.48], [10.074, 5.962, 4.304], [10.077, 5.465, 1.097], [6.78, 3.576, 2.95], [0.564, 10.287, 5.254], [1.99, 7.653, 4.653], [9.6, 2.903, 4.242]], "Hf": [[7.37, 1.694, 8.604], [3.865, 7.445, 9.675], [6.565, 10.244, 6.0]], "O": [[3.464, 7.564, 1.097], [7.981, 3.756, 4.228], [5.228, 4.067, 3.448], [7.079, 0.165, 4.15], [1.356, 8.792, 5.814], [3.57, 0.923, 9.901], [3.454, 4.879, 1.711], [4.348, 2.051, 1.394], [10.613, 3.754, 0.712], [6.75, 4.376, 1.343], [2.087, 8.603, 9.911], [5.12, 8.206, 8.117], [10.113, 2.214, 2.741], [6.169, 5.422, 6.064], [10.222, 8.866, 1.466], [5.695, 7.971, 2.341], [5.298, 6.309, 10.651], [3.83, 9.833, 3.488], [6.762, 6.191, 3.534], [1.547, 4.611, 6.786], [7.779, 0.069, 9.831], [9.969, 1.777, 5.458], [7.441, 9.074, 7.306], [8.316, 2.785, 10.188], [10.845, 9.902, 9.565], [3.537, 2.533, 7.48], [0.134, 1.074, 0.397], [4.579, 5.329, 7.848], [8.284, 8.371, 9.983], [5.911, 2.141, 10.214], [8.826, 6.325, 5.414], [4.454, 10.576, 5.933], [7.216, 2.027, 2.117], [10.301, 9.948, 3.975], [8.592, 10.646, 1.967], [6.152, 8.36, 5.045], [9.387, 5.578, 10.362], [10.525, 7.541, 8.029], [1.179, 3.553, 9.422], [1.769, 2.733, 1.704], [10.586, 4.248, 4.747], [2.135, 10.593, 8.172], [3.577, 7.039, 4.916], [7.031, 6.018, 8.402], [9.594, 5.835, 2.669], [1.523, 8.16, 3.091], [2.01, 0.362, 4.987], [0.839, 6.145, 0.909], [5.837, 0.255, 8.045], [2.387, 10.08, 1.103], [4.171, 1.536, 4.121], [0.912, 6.255, 4.814], [9.545, 1.872, 8.183], [2.318, 3.95, 4.338], [7.938, 0.78, 6.752], [9.535, 4.79, 7.912], [10.53, 10.557, 6.775], [6.016, 10.631, 1.668], [2.617, 5.776, 9.746], [3.643, 3.505, 10.158], [2.875, 7.419, 7.637], [4.959, 9.159, 10.421], [6.603, 3.376, 7.802], [8.194, 8.455, 3.279]], "Si": [[9.404, 9.426, 2.798], [1.239, 4.666, 5.23], [7.148, 0.417, 2.56], [0.204, 2.319, 1.474], [6.732, 7.819, 3.604], [4.335, 2.151, 10.68], [9.581, 0.997, 6.78], [3.547, 0.127, 4.552], [6.174, 4.905, 7.64]], "Zr": [[5.179, 5.948, 1.648], [6.596, 9.272, 9.121], [1.479, 8.074, 1.22], [3.812, 0.676, 7.724], [4.395, 9.46, 1.582], [8.949, 6.561, 8.654], [3.555, 3.075, 3.034], [2.009, 4.512, 0.357], [4.669, 7.068, 6.476], [10.014, 3.628, 9.346], [1.714, 10.796, 10.258], [1.223, 8.647, 7.897], [2.796, 4.25, 8.265], [9.299, 9.957, 10.711]]}}, "run_times": ["melt and quench on the learned potential PET-MAD-S 1.6 (with VASP's single points, to correct its pressure), 6 runs (98 to 101 atoms): 3,612 to 5,515 s each on 4 vCPUs (AMD EPYC, Intel Xeon).", "r²SCAN+rVV10 relaxation in VASP, 6 runs (98 to 101 atoms): 318 to 1,046 s each on 16 vCPUs (AMD EPYC, Intel Xeon).", "r²SCAN response to a field in VASP, 4 runs (98 to 101 atoms): 910 to 2,327 s each on 16 vCPUs (AMD EPYC, Intel Xeon).", "r²SCAN+rVV10 force constants in VASP, 4 runs (98 to 101 atoms): 573 to 801 s each on 16 vCPUs (AMD EPYC, Intel Xeon).", "r²SCAN+rVV10 elastic constants in VASP, 5 runs (98 to 101 atoms): 697 to 1,769 s each on 16 vCPUs (AMD EPYC).", "HSE06 levels in VASP, 4 runs (98 to 101 atoms): 172 to 358 s each on 16 vCPUs (AMD EPYC).", "r²SCAN optical spectrum in VASP, 4 runs (98 to 101 atoms): 626 to 1,014 s each on 16 vCPUs (AMD EPYC).", "r²SCAN+rVV10 elastic constants in VASP, with no result: 1,217 s on 16 vCPUs (Intel Xeon)."]}